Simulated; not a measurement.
{"title": "HF splitting its H–F bond, from starts over AlCl and O, on chlorinated α-Al₂O₃(0001), with 5.1 terminal Cl and 5.1 bridging OH per nm²", "sort": "a cation's further halogenation", "process": "chemical etching, by neutral molecules or atoms in a vacuum, with no ions, light or solvent", "equation": "*AlCl + HF(g) → *AlCl–F + H (on 1 O)", "notation": "A star marks an atom that is bound to the rest of the solid, a dot a dangling bond, and (g) one molecule or atom in the gas. A cation is written with every halogen that touches it, shared ones included, and without its other anions, so that isn't its valence.", "surface": "chlorinated α-Al₂O₃(0001), with 5.1 terminal Cl and 5.1 bridging OH per nm².", "molecules": ["HF, hydrogen fluoride"], "series": [{"series": "A molecule parts over two of the surface's atoms (the proton's relay: none; the surface: chlorinated α-Al₂O₃(0001), with 5.1 terminal Cl and 5.1 bridging OH per nm²; the site: 1; the cation's halogens: Cl; the atoms to which its halves are drawn: Al and O)", "what_changes": "the etchant", "here": "HF"}, {"series": "A molecule parts over two of the surface's atoms (the etchant: HF; the surface: chlorinated α-Al₂O₃(0001), with 5.1 terminal Cl and 5.1 bridging OH per nm²; the site: 1; the cation's halogens: Cl; the atoms to which its halves are drawn: Al and O)", "what_changes": "the proton's relay", "here": "none"}, {"series": "A molecule parts over two of the surface's atoms (the etchant: HF; the proton's relay: none; the cation's halogens: Cl; the atoms to which its halves are drawn: a cation and O)", "what_changes": "the surface and its site", "here": "chlorinated α-Al₂O₃(0001), with 5.1 terminal Cl and 5.1 bridging OH per nm²; site 1, Al and O"}], "method": {"slab": "The slab was cut from the bulk crystal, with 4 Al–O₃–Al layers, of which the lowest is held. One HCl was split at each outer Al. Its back has the same ending, which is held too. For this record DFT relaxed all but the 49 held atoms of the slab's 168 (Al₅₆H₁₄O₈₄Cl₁₄), in a periodic cell of 12.58 by 12.58 Å at 120° (1.37 nm²) that is 27.5 Å high. The cell's sides and the held atoms' places were set beforehand, with our DFT code, another plane-wave PAW code.", "dft": "Plane-wave PAW DFT in VASP 6.6.1, with a cutoff of 500 eV, the Γ point alone, Gaussian smearing of 0.01 eV and a dipole correction. Each gas is one molecule in a box, at the same cutoff. The PAW datasets are VASP's Al, Cl_h, F_GW_new, H_GW and O_GW_new, whose projectors are applied in real space on slabs. Structures were converged on r²SCAN+rVV10's own forces, to 0.03 eV/Å unless a doubt says otherwise, by our optimiser, in which a learned potential only chooses the next point. Each energy is then a single point from a fresh start, with its total moment held at a whole number. Where a closed shell on a slab had orbitals that polarise easily, or a narrow gap, a start with opposed moments was tried too, and a triplet if that won, if the gap was narrow or, in r²SCAN+rVV10, if one atom had filled and empty levels close together. A molecule with a small gap was tried at other total moments. Other methods began from r²SCAN+rVV10's moments, and on a slab kept an open shell's total. The lowest state is given, and that search can miss a lower one. The values in HSE06-D3(BJ), rev-vdW-DF2 and RPBE are such single points on r²SCAN+rVV10's structures, and not those methods' own minima or saddles. RPBE has no dispersion term, so can put a state that dispersion binds, as it does a large adsorbed molecule, far too high. Short launches in RPBE start each run, seed its spins, and print the charges of r²SCAN+rVV10's orbitals, which they then hold still. Their energies and forces, of which VASP can warn, aren't used. HSE06's exact exchange is on VASP's coarser grid (PRECFOCK = Fast), which by an estimate puts about 1% of such cases off by 0.02 to 0.05 eV, or over 10% of a small value.", "search": "Paths were searched with the potential PET-MAD (PET-MAD-S 1.6, learned from r²SCAN without spin), with D3(BJ) added. From 2 choices of reacting atoms it relaxed 179 poses with the bonds half made, tried to climb from 26 of them to saddles, and drove the bonds from 16 other starts, and found 31 paths, repeats included. 6 of the lowest paths were then tried in DFT. The record gives one that runs downhill from the gas if there is one, and otherwise the lowest, preferring those without side reactions. Each saddle has a negative curvature in DFT, and was followed down on both sides. A lower path, or another reaction altogether, may exist. Any barrier between the gas and the path's start wasn't searched for in DFT. Beside those counts, a second search from 40 new starts, with another learned potential, offered DFT two further paths. The path that is given came from it.", "zero_point_terms": "They are harmonic, from the vibrations of 10 atoms at and around the reacting bonds, with all the others held. DFT's are from central differences of 0.03 Å, which soften the turning of an X–H, so that a free H₂'s or HF's reads up to about 200i cm⁻¹. "}, "known_errors": ["This sort of step hasn't been checked against measurements. Where 17 saddles from the same search were set against experiments, mostly for small molecules on silicon and metals, r²SCAN+rVV10's energy from the gas was off by 0.38 eV on average (70% of their mean size), and too low in 16. These checks, and any counts of repeated searches, are from calculations in our DFT code, another code. The quickest 26 of 28 steps that were searched afresh in both codes had the same sort of outcome, though in one a search found only a part of the path. Their r²SCAN+rVV10 barriers and other energies differed by a mean 0.018 eV (under 2%), and by at most 0.05 eV but for two reaction energies (0.13 and 0.28 eV), whose searches probably found different products. The other 2 weren't compared.", "In a random 44 steps with a whole barrier, a harder search from another seed moved that by a mean 0.04 eV (3%), and lowered no highest saddle by over 0.05 eV, but in two it found only a barrier 0.3 or 0.5 eV (5 or 48%) higher. Of eight with a partial or stray path, it lowered one by 1.05 eV (75% of those barriers' mean). Of 11 with no barrier, it gave a saddle in one. ", "Energies are electronic ones, extrapolated to no smearing, with no zero-point, thermal or entropy terms and no spin–orbit coupling. They hold for this slab and coverage, and the slab's size wasn't varied for this case."], "doubts": ["Some of these results are doubtful; see the notes after them."], "reacting_bonds": {"mechanism_searched": "The molecule's F goes to Al. Its H is drawn towards O, but may end elsewhere.", "site_and_mechanism": "over two bonded atoms", "bonds_to_form": ["Al148–F169"], "bonds_to_break": ["F169–H170"], "pairs_that_the_search_drew_together": ["O135–H170"], "bonds_free_to_break_or_stay": ["Al148–O135"]}, "outcome": "One saddle was found on the path.", "values": [{"quantity": "barrier", "definition": "The energy of the saddle less that of the adsorbed complex. The path itself starts 0.11 eV above the latter, and no barrier between those two was calculated.", "eV": {"r²SCAN+rVV10": 0.27, "HSE06-D3(BJ)": 0.33, "rev-vdW-DF2": 0.28, "RPBE": 0.41}, "agreement": "The slab's 3 methods with dispersion span 0.06 eV, or 22% of r²SCAN+rVV10's value.", "zero_point_term_to_add_eV": {"r²SCAN+rVV10": -0.01}}, {"quantity": "saddle's energy from the gas", "definition": "The energy of the saddle less that of the reactants apart. It's negative where the saddle lies below the gas's level.", "eV": {"r²SCAN+rVV10": -0.26, "HSE06-D3(BJ)": -0.1, "rev-vdW-DF2": -0.18, "RPBE": 0.4}, "agreement": "The slab's 3 methods with dispersion agree on the sign, and span 0.16 eV, or 62% of r²SCAN+rVV10's value. RPBE, without dispersion, has the opposite sign to r²SCAN+rVV10.", "zero_point_term_to_add_eV": {"r²SCAN+rVV10": 0.05}}, {"quantity": "reverse barrier", "definition": "The energy of the saddle less that of the path's end.", "eV": {"r²SCAN+rVV10": 0.21, "HSE06-D3(BJ)": 0.18, "rev-vdW-DF2": 0.23, "RPBE": 0.19}, "agreement": "The slab's 3 methods with dispersion span 0.05 eV, or 24% of r²SCAN+rVV10's value.", "zero_point_term_to_add_eV": {"r²SCAN+rVV10": -0.06}}, {"quantity": "adsorption energy", "definition": "The energy of the adsorbed complex less that of the reactants apart. It's negative where the gas binds, before it reacts. Only places near the reacting sites were searched.", "eV": {"r²SCAN+rVV10": -0.52, "HSE06-D3(BJ)": -0.43, "rev-vdW-DF2": -0.46, "RPBE": -0.01}, "agreement": "The slab's 3 methods with dispersion agree on the sign, and span 0.09 eV, or 17% of r²SCAN+rVV10's value.", "zero_point_term_to_add_eV": {"r²SCAN+rVV10": 0.06}}, {"quantity": "reaction energy", "definition": "The energy of the path's end less that of the reactants apart. It's negative where the step releases energy. The product is the minimum in which this path ends, and may not be the lowest.", "eV": {"r²SCAN+rVV10": -0.47, "HSE06-D3(BJ)": -0.28, "rev-vdW-DF2": -0.41, "RPBE": 0.21}, "agreement": "The slab's 3 methods with dispersion agree on the sign, and span 0.19 eV, or 40% of r²SCAN+rVV10's value. RPBE, without dispersion, has the opposite sign to r²SCAN+rVV10.", "zero_point_term_to_add_eV": {"r²SCAN+rVV10": 0.12}}, {"quantity": "reaction energy to the lowest product found", "definition": "The energy of the same bond's splitting, to the lowest product found, which another step's search on this surface had reached, and DFT relaxed again here. No path to that product was calculated. This case's series take this value. Its route or site: over two bonded atoms. In it O133 is bonded to H170, Al125, Al148 and Al116; Al148 is bonded to O135, F169, O133, O143 and Cl166; F169 is bonded to Al148; H170 is bonded to O133.", "eV": {"r²SCAN+rVV10": -0.75, "HSE06-D3(BJ)": -0.56, "rev-vdW-DF2": -0.66, "RPBE": -0.1}, "agreement": "The slab's 3 methods with dispersion agree on the sign, and span 0.19 eV, or 25% of r²SCAN+rVV10's value. RPBE, without dispersion, has the same sign as r²SCAN+rVV10."}], "rate_constants": {"about": "log₁₀ of rates in s⁻¹ over one saddle at one site, by harmonic transition-state theory. Each takes its method's energies, and r²SCAN+rVV10's quantum vibrations of the atoms that the zero-point terms cover, with those under 50 cm⁻¹ raised to that. The spread is that of the methods with dispersion. It isn't the whole error, since tunnelling, other paths, anharmonic motion and the other atoms' entropy are left out. None is given where a barrier is too low for the theory, or from a molecule that the method binds by under 3kT. They haven't been checked against measurements, and aren't rates of growth or etching.", "tables": [{"of": "From the gas over the saddle. It's for a free site and an ideal gas at 1 Torr, and holds while adsorbed molecules mostly desorb again. None is given where they would mostly fill the site.", "rates": [{"celsius": 25, "log10_per_second": {"r²SCAN+rVV10": null, "HSE06-D3(BJ)": 3.3, "rev-vdW-DF2": 4.6, "RPBE": -5.1}}, {"celsius": 250, "log10_per_second": {"r²SCAN+rVV10": 4.4, "HSE06-D3(BJ)": 2.8, "rev-vdW-DF2": 3.6, "RPBE": -1.9}, "spread_in_decades": 1.6}, {"celsius": 600, "log10_per_second": {"r²SCAN+rVV10": 3.6, "HSE06-D3(BJ)": 2.7, "rev-vdW-DF2": 3.1, "RPBE": -0.2}, "spread_in_decades": 0.9}]}, {"of": "From the adsorbed complex over the saddle. The molecule can desorb instead, so this doesn't rank gases by how readily they react.", "rates": [{"celsius": 25, "log10_per_second": {"r²SCAN+rVV10": 8.0, "HSE06-D3(BJ)": 6.9, "rev-vdW-DF2": 7.7, "RPBE": null}, "spread_in_decades": 1.1}, {"celsius": 250, "log10_per_second": {"r²SCAN+rVV10": 9.9, "HSE06-D3(BJ)": 9.3, "rev-vdW-DF2": 9.8, "RPBE": null}, "spread_in_decades": 0.6}, {"celsius": 600, "log10_per_second": {"r²SCAN+rVV10": 10.9, "HSE06-D3(BJ)": 10.5, "rev-vdW-DF2": 10.8, "RPBE": null}, "spread_in_decades": 0.4}]}, {"of": "Backwards from the path's end over the saddle. ", "rates": [{"celsius": 25, "log10_per_second": {"r²SCAN+rVV10": 10.4, "HSE06-D3(BJ)": 11.0, "rev-vdW-DF2": 10.2, "RPBE": 10.9}, "spread_in_decades": 0.8}, {"celsius": 250, "log10_per_second": {"r²SCAN+rVV10": 11.9, "HSE06-D3(BJ)": null, "rev-vdW-DF2": 11.7, "RPBE": 12.1}}]}]}, "notes": ["The first search's path had its top at -0.26 eV from the reactants apart in r²SCAN+rVV10, and a saddle at which none of the step's bonds was clearly changing. So the search was repeated from another seed. That gave a path whose saddles and end reach -0.26 eV, and whose end, which may be no minimum or may have reacted further, lies at -0.47 eV. It was less sound or not clearly better, so this record gives the first. The first's end lies at -0.47 eV."], "states": {"about": "All of these are r²SCAN+rVV10's, unless a key names another method. An atom's number is its place in the cell, and a bonded neighbour is any atom within about 1.3 times the sum of the covalent radii, which at a saddle can be a mere contact. Energies count from the surface before the step, with any arriving gas far away. An imaginary wavenumber is from DFT's curvature along a direction that the optimiser's model gave, so its size is roughly a lower limit. Stiff vibrations are the harmonic ones above 1300 cm⁻¹, of the atoms around the reacting bonds alone. A slab's gap and edges are those of the whole thin slab at its k-points, surface states and underside included, so they aren't the material's own. Where a molecule has no bound empty level, its LUMO is a state of its box. The dipole is the whole cell's, and is positive where its positive end is on top. Bader's charges are from VASP's smooth valence density, in basins that critic2 found, and in tests lay up to 0.23 e from those of our DFT code (about 6% of Si's, and 10% of H's). ", "in_order": [{"state": "the surface before the step", "is": "a minimum", "lengths_Å": {"Al148–O135": 1.74}, "stiff_vibrations_per_cm": [3599], "bonded_neighbours_Å": {"O135": "Al148 1.74, Al120 1.78, Al113 1.88", "Al148": "O135 1.74, O133 1.75, O143 1.84, Cl166 2.09"}, "bader_charges_e": {"O135": -1.65, "Al148": 2.46}, "gap_eV": {"r²SCAN+rVV10": 5.96, "HSE06-D3(BJ)": 6.88}, "band_edges_from_the_vacuum_eV": {"r²SCAN+rVV10": {"highest_filled": -8.77, "lowest_empty": -2.81}, "HSE06-D3(BJ)": {"highest_filled": -9.46, "lowest_empty": -2.58}}, "dipole_e_Å": -0.01}, {"state": "the arriving gas", "is": "a molecule of HF", "lengths_Å": {"F169–H170": 0.92}, "stiff_vibrations_per_cm": [4055], "bonded_neighbours_Å": {"F169": "H170 0.92", "H170": "F169 0.92"}, "bader_charges_e": {"F169": -0.77, "H170": 0.77}, "homo_lumo_gap_eV": {"r²SCAN+rVV10": 9.72, "HSE06-D3(BJ)": 10.73}}, {"state": "the adsorbed complex", "is": "a minimum off the path, the lowest that was found with the gas whole, which may lie at another site", "energy_eV": -0.52, "lengths_Å": {"F169–H170": 0.95, "F169–H157": 1.66, "H170–Cl167": 2.07}, "stiff_vibrations_per_cm": [3413, 3564], "bonded_neighbours_Å": {"H157": "O145 0.99", "Cl167": "Al150 2.13", "F169": "H170 0.95", "H170": "F169 0.95"}, "bader_charges_e": {"H157": 0.69, "Cl167": -0.77, "F169": -0.82, "H170": 0.78, "sum over the atoms from the gas": -0.04}, "gap_eV": {"r²SCAN+rVV10": 5.94, "HSE06-D3(BJ)": 6.86}, "dipole_e_Å": 0.11}, {"state": "the path's start", "is": "a minimum", "energy_eV": -0.42, "lengths_Å": {"Al148–F169": 3.19, "F169–H170": 0.95, "O135–H170": 4.12, "Al148–O135": 1.74}}, {"state": "the saddle", "is": "a saddle", "energy_eV": -0.26, "lengths_Å": {"Al148–F169": 2.1, "F169–H170": 0.95, "O135–H170": 2.82, "Al148–O135": 1.75}, "angles_deg": {"H170–F169–Al148": 114, "O135–Al148–F169": 93}, "imaginary_wavenumber_per_cm": 311, "stiff_vibrations_per_cm": [3444, 3619], "bonded_neighbours_Å": {"O135": "Al148 1.75, Al120 1.78, Al113 1.87", "Al148": "O135 1.75, O133 1.78, O143 1.91, F169 2.10, Cl166 2.17", "F169": "H170 0.95, Al148 2.10", "H170": "F169 0.95"}, "bader_charges_e": {"O135": -1.65, "Al148": 2.48, "F169": -0.83, "H170": 0.78, "sum over the atoms from the gas": -0.05}, "gap_eV": {"r²SCAN+rVV10": 5.65, "HSE06-D3(BJ)": 6.6}, "dipole_e_Å": 0.1}, {"state": "the path's end", "is": "a minimum", "energy_eV": -0.47, "lengths_Å": {"Al148–F169": 1.78, "F169–H170": 1.45, "O135–H170": 2.37, "Al148–O135": 1.77}, "stiff_vibrations_per_cm": [1352, 2326, 3636], "bonded_neighbours_Å": {"O135": "Al148 1.77, Al120 1.78, Al113 1.83", "Al148": "O135 1.77, O133 1.81, O143 2.04, F169 1.78, Cl166 2.20", "F169": "Al148 1.78", "H170": "O130 1.05"}, "bader_charges_e": {"O135": -1.65, "Al148": 2.49, "F169": -0.83, "H170": 0.7, "sum over the atoms from the gas": -0.14}, "gap_eV": {"r²SCAN+rVV10": 5.49, "HSE06-D3(BJ)": 6.42}, "dipole_e_Å": -0.07, "other_bonds_since_the_reactants": "O130–H170 formed"}]}, "structures": {"about": "Positions in Å of the reacting groups and the atoms that hold them, with the vacuum along +z. The minima and saddles are r²SCAN+rVV10's. The slab is periodic in its plane, so two bonded atoms may be printed a cell apart.", "the path's start": "Al113 -1.83 2.07 13.98; Al120 -0.84 4.58 14.33; O130 -2.88 1.06 15.15; O133 -3.80 5.73 15.12; O135 -1.99 3.51 15.16; O143 -4.76 3.07 15.38; Al148 -3.41 4.21 15.88; Cl166 -3.02 4.66 17.90; F169 -4.65 1.95 17.76; H170 -4.05 1.22 17.89", "the saddle": "Al113 -1.83 2.08 14.01; Al120 -0.85 4.59 14.34; O130 -2.91 1.06 15.20; O133 -3.80 5.67 15.10; O135 -1.99 3.52 15.19; O143 -4.80 3.12 15.33; Al148 -3.38 4.20 16.01; Cl166 -2.77 5.29 17.79; F169 -3.47 2.62 17.39; H170 -3.22 1.77 17.04", "the path's end": "Al113 -1.80 2.12 13.96; Al120 -0.84 4.61 14.34; O130 -2.95 1.09 15.33; O133 -3.80 5.64 15.15; O135 -1.98 3.51 15.15; O143 -4.85 3.12 15.22; Al148 -3.33 4.16 16.09; Cl166 -2.55 5.35 17.77; F169 -3.47 2.72 17.12; H170 -3.10 1.70 16.17"}, "notes_on_the_results": {"doubts": ["At the saddle none of the step's own bonds is clearly forming or breaking: each is either well beyond a bond's length or little changed by the unstable mode, in which H170 moves most. So it's either a very loose saddle or that of another motion on the way, such as a group's turning. Values that rest on it are this path's, and a better path may lie lower."]}, "run_times": ["search for the step's paths with the learned potential PET-MAD and D3(BJ), 2 runs (170 atoms): 7,113 to 10,192 s each on 16 vCPUs (AMD EPYC).", "starts for a second search with the learned potential PET-MAD and D3(BJ), 2 runs (170 atoms): 492 to 595 s each on 8 vCPUs (AMD EPYC).", "searches for saddles and their ends with a learned potential, and not DFT, 2 runs (170 atoms): 56 to 76 s each on one shared H100.", "single points on a second search's paths with the learned potential PET-MAD and D3(BJ), 2 runs (170 atoms): 130 to 166 s each on 4 vCPUs (AMD EPYC, Intel Xeon).", "r²SCAN+rVV10 relaxation in VASP, with the learned potential PET-MAD choosing the steps, 13 runs (168 to 170 atoms): 454 to 4,772 s each on 32 vCPUs (AMD EPYC, Intel Xeon).", "r²SCAN+rVV10 single point in VASP, after a rough start in RPBE, 19 runs (168 to 170 atoms): 359 to 510 s each on 32 vCPUs (AMD EPYC, Intel Xeon).", "r²SCAN+rVV10 relaxation of a molecule in VASP, with the learned potential PET-MAD choosing the steps (2 atoms): 112 s on 8 vCPUs (AMD EPYC).", "r²SCAN+rVV10 single point of a molecule in VASP, after a rough start in RPBE (2 atoms): 94 s on 8 vCPUs (AMD EPYC).", "r²SCAN+rVV10 search for saddles and their ends in VASP, with the learned potential PET-MAD choosing the steps, 2 runs (170 atoms): 10,286 to 16,933 s each on 32 vCPUs (Intel Xeon).", "search for the lowest product with the learned potential PET-MAD and D3(BJ) (170 atoms): 982 s on 16 vCPUs (AMD EPYC).", "rev-vdW-DF2 single point in VASP, after a rough start in RPBE, 7 runs (168 to 170 atoms): 262 to 443 s each on 16 vCPUs (AMD EPYC, Intel Xeon).", "RPBE single point in VASP, after a rough start in RPBE, 7 runs (168 to 170 atoms): 212 to 408 s each on 16 vCPUs (AMD EPYC, Intel Xeon).", "HSE06-D3(BJ) single point in VASP, after a rough start in RPBE, 7 runs (168 to 170 atoms): 617 to 1,089 s each on 32 vCPUs (AMD EPYC, Intel Xeon).", "rev-vdW-DF2 single point of a molecule in VASP, after a rough start in RPBE (2 atoms): 34 s on 8 vCPUs (AMD EPYC).", "RPBE single point of a molecule in VASP, after a rough start in RPBE (2 atoms): 20 s on 8 vCPUs (AMD EPYC).", "HSE06-D3(BJ) single point of a molecule in VASP, after a rough start in RPBE (2 atoms): 30 s on 8 vCPUs (AMD EPYC).", "r²SCAN+rVV10 force constants by finite differences in VASP, 6 runs (168 to 170 atoms): 4,672 to 11,891 s each on 32 vCPUs (AMD EPYC, Intel Xeon).", "r²SCAN+rVV10 force constants by finite differences in VASP (2 atoms): 263 s on 8 vCPUs (AMD EPYC)."]}